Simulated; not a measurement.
{"material": "amorphous Si₉₀Y₁₀ oxynitride with 63% N", "family": "silicate glasses and oxynitrides", "design": {"base": "Si", "second": "Y", "second_percent": 10, "third": null, "third_percent": 0, "fourth": null, "fourth_percent": 0, "nitrogen": 63}, "nominal_atomic_percent": {"N": 37.63, "O": 22.1, "Si": 36.25, "Y": 4.03}, "method": "One cell of this glass, which learned potentials quenched from the melt and DFT then relaxed. One cell's values scatter about the glass's. Springs kept the hot anions from pairing. So fast a quench leaves more disorder than a real glass has, and the composition may really crystallise or unmix. VASP then calculated the cells in r²SCAN+rVV10 at one k-point, without spin. A learned potential proposes how the ions follow a strain or a field, and directions in which it slides are pinned. That can leave one cell's modulus a fifth too high. The moduli are Voigt's averages, an upper bound. Neighbours are counted within 1.32 times the cation's usual distance to its three nearest anions, and their means are over the cations. The mean bond length averages each kind of bond's median. The formation energy is from the elements' crystals and molecules, with no correction. The electrons' responses are plain r²SCAN's. The spectrum is of independent electrons on a finer mesh, with the empty bands raised by HSE06's shift. Tauc's line is fitted where α is 30,000 to 200,000 per cm, and no gap is given where it ends well below the cells' lowest transitions. The index is at 633 nm, from ε∞ in a finite field, with that spectrum's dispersion.", "check_against_measurements": {"summary": "Against measurements on dense films and bulk glasses of oxides and oxynitrides, this method's mean error, and its root-mean-square error in a change, were: density 1% low and 5% (45 cases); Young's modulus 18% low and 21% (29 cases); index 1% high and 3% (34 cases); dielectric constant κ 3% low and 37% (76 cases); Tauc gap 13% low and 23% (31 cases, and 1 with no value). Over amorphous materials of all sorts, they were 1% high and 2% for 50 bond lengths, and 1% high and 13% for 53 coordination numbers. No formation energy or thermal conductivity was compared.", "properties": {"density": {"bar": "met", "least_change_taken_as_resolved": "12%"}, "Young's modulus": {"bar": "missed, with an error in a change of 21% (23% among films), against a bar of 11% and 64% for predicting no change", "least_change_taken_as_resolved": "26%"}, "refractive index": {"bar": "missed, with an error in a change of 4.1% among films, against a bar of 3.5% and 19% for predicting no change", "least_change_taken_as_resolved": "7%"}, "dielectric constant κ": {"bar": "missed, with an error in a change of 37% (45% among films), against a bar of 15% and 90% for predicting no change", "least_change_taken_as_resolved": "45%"}, "Tauc gap": {"bar": "missed, with an error in a change of 23%, against a bar of 9% and 39% for predicting no change", "least_change_taken_as_resolved": "26%"}, "mean bond length": {"bar": "missed, with an error in a change of 2.7% among films, against a bar of 2% and 22% for predicting no change", "least_change_taken_as_resolved": "4%"}, "mean coordination number": {"bar": "missed, with an error in a change of 13% (15% among films), against a bar of 10% and 69% for predicting no change", "least_change_taken_as_resolved": "17%"}}}, "atoms_in_the_cell": {"N": 38, "O": 23, "Si": 37, "Y": 4}, "density_g_per_cm3": 2.89, "youngs_modulus_gpa": 132.127, "mean_coordination": 4.146, "mean_bond_length_angstrom": 1.796, "formation_energy_ev_per_atom": -1.752, "static_dielectric_constant": 6.784, "refractive_index": 1.833, "tauc_gap_ev": 4.446, "bulk_modulus_gpa": 87.219, "shear_modulus_gpa": 52.956, "electronic_dielectric_constant": 3.272, "hse06_gap_between_levels_at_gamma_ev": 3.667, "failures": [], "structure_from_the_learned_potential": {"cubic_cell_side_angstrom": 10.992, "positions_angstrom": {"N": [[10.717, 8.907, 2.192], [3.303, 7.693, 1.214], [0.144, 4.521, 9.157], [0.886, 0.352, 0.585], [6.152, 7.94, 1.566], [0.684, 9.283, 9.587], [1.142, 10.409, 5.77], [7.428, 7.131, 7.387], [9.58, 6.718, 9.025], [5.349, 10.608, 8.586], [3.821, 9.76, 10.418], [2.775, 9.363, 7.803], [4.156, 9.779, 2.663], [9.375, 4.353, 10.966], [4.816, 5.606, 0.889], [8.052, 3.687, 8.967], [6.857, 10.261, 0.114], [0.992, 7.163, 7.476], [7.152, 6.368, 4.611], [9.613, 4.759, 4.025], [7.329, 1.582, 7.161], [5.382, 2.483, 8.351], [7.226, 6.133, 10.318], [6.559, 3.59, 0.318], [2.697, 5.096, 6.511], [0.246, 3.717, 6.223], [7.885, 8.884, 8.945], [3.542, 10.587, 5.286], [2.488, 2.311, 5.104], [10.873, 6.554, 0.569], [7.929, 10.084, 2.735], [2.356, 4.959, 2.343], [3.72, 3.549, 10.325], [2.595, 7.197, 9.564], [1.797, 0.588, 3.123], [4.398, 6.857, 3.325], [8.63, 8.534, 0.528], [9.773, 8.655, 6.885]], "O": [[5.809, 0.361, 4.079], [9.811, 9.778, 4.56], [7.206, 1.793, 2.39], [9.483, 10.86, 10.201], [5.572, 8.75, 4.705], [8.181, 1.037, 4.666], [9.769, 0.332, 6.647], [3.129, 1.02, 8.943], [10.077, 0.6, 2.623], [5.174, 7.562, 10.091], [1.961, 2.992, 7.813], [0.679, 2.745, 2.035], [10.349, 2.243, 8.627], [2.603, 7.915, 5.534], [6.791, 4.425, 6.745], [4.924, 3.18, 2.027], [9.712, 5.886, 6.532], [7.299, 4.487, 2.722], [5.207, 6.466, 6.054], [0.757, 6.074, 4.942], [4.964, 1.188, 10.753], [8.925, 6.659, 2.383], [7.467, 10.075, 6.451]], "Si": [[8.246, 0.522, 6.176], [4.868, 3.983, 0.485], [1.656, 8.279, 8.67], [9.68, 3.461, 9.505], [9.869, 7.673, 1.384], [10.497, 9.99, 5.996], [5.94, 6.761, 0.291], [2.547, 9.458, 6.116], [5.378, 10.625, 10.428], [7.306, 9.183, 1.427], [6.781, 6.007, 6.279], [10.273, 7.105, 7.464], [2.136, 0.614, 4.81], [8.328, 9.71, 10.312], [10.502, 5.046, 5.386], [5.508, 7.1, 4.571], [4.592, 8.232, 2.283], [2.037, 3.541, 6.171], [5.946, 0.971, 7.865], [10.35, 5.756, 10.205], [3.666, 8.006, 10.539], [7.92, 7.144, 9.068], [9.699, 10.027, 2.974], [6.635, 3.225, 2.0], [8.252, 5.616, 3.503], [3.524, 6.074, 2.025], [6.932, 3.203, 7.782], [0.086, 10.532, 10.396], [1.88, 6.527, 6.061], [7.7, 4.49, 10.482], [7.278, 0.539, 3.416], [4.765, 10.107, 4.194], [3.571, 10.431, 8.81], [8.072, 8.776, 7.245], [4.188, 2.111, 9.608], [0.358, 3.326, 7.867], [0.521, 1.13, 2.067]], "Y": [[0.086, 4.872, 2.173], [1.986, 9.655, 1.739], [2.809, 2.858, 2.884], [2.605, 5.102, 8.855]]}}, "structure_relaxed_by_dft": {"cubic_cell_side_angstrom": 10.966, "positions_angstrom": {"N": [[10.715, 8.907, 2.165], [3.299, 7.682, 1.224], [0.159, 4.49, 9.144], [0.873, 0.426, 0.552], [6.148, 7.917, 1.577], [0.716, 9.289, 9.579], [1.145, 10.368, 5.748], [7.416, 7.11, 7.369], [9.562, 6.692, 9.02], [5.313, 10.576, 8.585], [3.773, 9.749, 10.424], [2.769, 9.326, 7.778], [4.183, 9.794, 2.646], [9.349, 4.332, 10.935], [4.803, 5.597, 0.893], [8.022, 3.651, 8.945], [6.83, 10.235, 0.115], [0.991, 7.121, 7.458], [7.129, 6.353, 4.601], [9.55, 4.696, 4.044], [7.306, 1.57, 7.132], [5.348, 2.456, 8.319], [7.196, 6.112, 10.288], [6.53, 3.572, 0.305], [2.697, 5.076, 6.48], [0.251, 3.668, 6.223], [7.865, 8.867, 8.916], [3.542, 10.564, 5.271], [2.489, 2.297, 5.08], [10.883, 6.536, 0.571], [7.919, 10.071, 2.731], [2.364, 4.948, 2.353], [3.69, 3.552, 10.293], [2.582, 7.175, 9.553], [1.792, 0.591, 3.092], [4.379, 6.862, 3.334], [8.617, 8.515, 0.523], [9.749, 8.612, 6.86]], "O": [[5.825, 0.387, 4.093], [9.788, 9.749, 4.545], [7.214, 1.803, 2.374], [9.45, 10.85, 10.16], [5.574, 8.745, 4.696], [8.203, 1.061, 4.652], [9.761, 0.323, 6.643], [3.091, 1.011, 8.923], [10.052, 0.614, 2.618], [5.164, 7.567, 10.077], [1.986, 2.975, 7.8], [0.652, 2.778, 2.053], [10.331, 2.216, 8.627], [2.583, 7.884, 5.506], [6.756, 4.412, 6.73], [4.908, 3.175, 2.029], [9.683, 5.835, 6.539], [7.261, 4.501, 2.696], [5.189, 6.466, 6.054], [0.738, 6.007, 4.918], [4.918, 1.192, 10.746], [8.954, 6.628, 2.392], [7.455, 10.05, 6.413]], "Si": [[8.243, 0.528, 6.161], [4.843, 3.979, 0.476], [1.652, 8.253, 8.648], [9.649, 3.45, 9.477], [9.873, 7.661, 1.371], [10.476, 9.95, 5.983], [5.926, 6.75, 0.299], [2.552, 9.426, 6.09], [5.345, 10.606, 10.417], [7.292, 9.163, 1.429], [6.762, 5.993, 6.267], [10.246, 7.067, 7.455], [2.128, 0.606, 4.789], [8.298, 9.693, 10.284], [10.455, 4.98, 5.393], [5.494, 7.095, 4.568], [4.59, 8.234, 2.289], [2.048, 3.518, 6.15], [5.917, 0.943, 7.825], [10.336, 5.728, 10.196], [3.649, 7.993, 10.518], [7.904, 7.128, 9.054], [9.692, 10.009, 2.962], [6.617, 3.224, 1.979], [8.232, 5.594, 3.499], [3.524, 6.072, 2.033], [6.897, 3.178, 7.759], [0.08, 10.546, 10.353], [1.868, 6.493, 6.029], [7.674, 4.472, 10.451], [7.29, 0.558, 3.411], [4.776, 10.109, 4.187], [3.538, 10.401, 8.797], [8.048, 8.754, 7.22], [4.152, 2.106, 9.582], [0.379, 3.292, 7.869], [0.51, 1.158, 2.058]], "Y": [[0.102, 4.912, 2.238], [2.018, 9.687, 1.653], [2.808, 2.852, 2.864], [2.583, 5.096, 8.825]]}}, "run_times": ["melt and quench on the learned potential PET-MAD-S 1.6, 6 runs (99 to 102 atoms): 4,426 to 4,807 s each on 4 vCPUs (AMD EPYC).", "r²SCAN+rVV10 relaxation in VASP, 6 runs (99 to 102 atoms): 264 to 382 s each on 16 vCPUs (AMD EPYC, Intel Xeon).", "r²SCAN response to a field in VASP, 4 runs (99 to 102 atoms): 745 to 1,126 s each on 16 vCPUs (AMD EPYC, Intel Xeon).", "r²SCAN+rVV10 force constants in VASP, 4 runs (99 to 102 atoms): 388 to 650 s each on 16 vCPUs (AMD EPYC, Intel Xeon).", "r²SCAN+rVV10 elastic constants in VASP, 6 runs (99 to 102 atoms): 512 to 782 s each on 16 vCPUs (AMD EPYC, Intel Xeon).", "HSE06 levels in VASP, 4 runs (99 to 102 atoms): 119 to 209 s each on 16 vCPUs (AMD EPYC).", "r²SCAN optical spectrum in VASP, 4 runs (99 to 102 atoms): 535 to 848 s each on 16 vCPUs (AMD EPYC, Intel Xeon)."]}